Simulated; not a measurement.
{"formula": "YTaS4", "space_group": "C2/c", "property": "effective masses", "method": {"name": "r²SCAN+rVV10 without spin–orbit coupling or phonons, as the bare bands' conductivity masses, averaged over each edge's carriers at 300 K", "program": "The DFT code and BoltzTraP2 26.3.1", "known_error": "In our tests against HSE06 with spin–orbit coupling, r²SCAN's mean masses were 8% off for the electrons of 12 semiconductors and 13% off for the holes of nine, which were mostly too light."}, "notes": ["A carrier's mass is the harmonic mean over directions.", "The distance to the next band is the least at one k-point, among the states within 0.1 eV of the edge.", "Coordinates of k are in the reciprocal axes of the conventional cell.", "The remaining notes are on the crystal's structure and ground state.", "The gap in r²SCAN+rVV10 is typically 20 to 30% too narrow, by our tests."], "caution": "The crystal's structure or ground state is in some doubt; see the notes after the results.", "structure": {"cell": {"a": 7.605, "b": 14.973, "c": 6.235, "beta": 126.19}, "sites": [["Y", "4e", 0, 0.0881, 0.25], ["Ta", "4e", 0, 0.588, 0.25], ["S", "8f", 0.2315, 0.4546, 0.226], ["S", "8f", 0.211, 0.3093, 0.7364]], "relaxed_in": "r²SCAN+rVV10", "starting_structure": "a calculated one from the Alexandria database"}, "values": {"electron_mass_mₑ": 1.0, "electron_masses_by_direction_mₑ": {"at 10° from a": 0.58, "along b": 1.6, "at 10° from the normal to the ab plane": 1.8}, "electron_mass_within_layers_mₑ": 0.88, "electron_density_of_states_mass_mₑ": 1.2, "effective_density_of_conduction_states_at_300_K_per_cm3": 3.4e+19, "conduction_bottom_at": "Γ", "distance_to_the_next_conduction_band_eV": 0.13, "hole_mass_mₑ": 0.88, "hole_masses_by_direction_mₑ": {"at 13° from the normal to the ab plane": 0.56, "at 13° from a": 1.1, "along b": 1.5}, "hole_mass_within_layers_mₑ": 0.73, "hole_density_of_states_mass_mₑ": 1.7, "effective_density_of_valence_states_at_300_K_per_cm3": 5.7e+19, "valence_top_at": "near k = (0.11, 1, −0.43)", "distance_to_the_next_valence_band_eV": 0.19}, "ground_state": {"method": "r²SCAN+rVV10", "program": "dft", "energy_above_hull_meV_per_atom": 92, "magnetic_order": "none"}, "notes_on_the_results": {"notes": ["The remaining notes are on the crystal's structure and ground state.", "The crystal's relaxation moved far from the starting structure."]}, "run_times": {"this_property": ["r²SCAN+rVV10 single point with band energies, 6 runs (12 atoms, 36 k-points): from 9 s (bands at 64 k-points) to 13 s (bands at 320 k-points) on 16 vCPUs, summing to 70 s.", "r²SCAN+rVV10 single point with band energies (12 atoms, 36 k-points, bands at 1 k-point): 8 s on 4 vCPUs (AMD EPYC).", "BoltzTraP2, band interpolation and Boltzmann transport (12 atoms, 5 bands, 749 irreducible k-points): 32 s on 4 vCPUs (AMD EPYC).", "Together these used 21 vCPU-minutes."]}}